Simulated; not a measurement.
{"formula": "MgCdSe2", "space_group": "I-42d", "property": "effective masses", "method": {"name": "r²SCAN+rVV10 without spin–orbit coupling or phonons, as the bare bands' conductivity masses, averaged over each edge's carriers at 300 K", "program": "The DFT code and BoltzTraP2 26.3.1", "known_error": "In our tests against HSE06 with spin–orbit coupling, r²SCAN's mean masses were 8% off for the electrons of 12 semiconductors and 13% off for the holes of nine, which were mostly too light."}, "notes": ["A carrier's mass is the harmonic mean over directions.", "The distance to the next band is the least at one k-point, among the states within 0.1 eV of the edge.", "The remaining notes are on the crystal's structure and ground state.", "The gap in r²SCAN+rVV10 is typically 20 to 30% too narrow, by our tests."], "structure": {"cell": {"a": 6.006, "c": 12.043}, "sites": [["Mg", "4a", 0, 0, 0], ["Cd", "4b", 0, 0, 0.5], ["Se", "8d", 0.2376, 0.25, 0.125]], "relaxed_in": "r²SCAN+rVV10", "starting_structure": "a calculated one from the Alexandria database"}, "values": {"electron_mass_mₑ": 0.18, "electron_masses_by_direction_mₑ": {"in the ab plane": 0.18, "along c": 0.19}, "electron_density_of_states_mass_mₑ": 0.18, "effective_density_of_conduction_states_at_300_K_per_cm3": 1.9e+18, "conduction_bottom_at": "Γ", "distance_to_the_next_conduction_band_eV": 1.44, "hole_mass_mₑ": 1.0, "hole_density_of_states_mass_mₑ": 2.4, "effective_density_of_valence_states_at_300_K_per_cm3": 9.1e+19, "valence_top_at": "Γ", "distance_to_the_next_valence_band_eV": 0.0}, "ground_state": {"method": "r²SCAN+rVV10", "program": "dft", "energy_above_hull_meV_per_atom": 13, "magnetic_order": "none"}, "run_times": {"this_property": ["r²SCAN+rVV10 single point with band energies (8 atoms, 75 k-points, bands at 30 k-points): 12 s on 4 vCPUs (AMD EPYC).", "r²SCAN+rVV10 single point with band energies, 5 runs (8 atoms, 75 k-points): from 14 s (bands at 165 k-points) to 20 s (bands at 320 k-points) on 16 vCPUs (AMD EPYC), summing to 81 s.", "BoltzTraP2, band interpolation and Boltzmann transport (8 atoms, 4 bands, 677 irreducible k-points): 19 s on 4 vCPUs (AMD EPYC).", "Together these used 24 vCPU-minutes."]}}